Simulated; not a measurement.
{"film": "HfN", "face": "HfN(100)", "precursor": "Hf(CH3O)(MeCp)2(CH3)", "co_reactants": ["H2", "NH3"], "abbreviations": {"MeCpH": "1-methylcyclopentadiene, C6H8", "MeCp": "methylcyclopentadienyl, C6H7"}, "about": "A calculated cycle of thermal atomic layer deposition (ALD), in growth on one face of the film itself, so it says nothing of nucleation on another material. Its values are calculated, and use a measurement only where they say so. The precursor and the process may never have been tried, and volatility wasn't calculated. * marks an adsorbed species, (g) a gas and (s) a solid. Formulas show which atoms are joined, and no multiple bonds.", "caveat": "In rev-vdW-DF2's tests of this slab with Cl, CO and an adatom, a finer k-mesh than the energies' moved an energy of adsorption by up to 0.02 eV (1.1%), a wider cell (where the site was the same) by 0.01 eV (0.6%), and more held layers by 0.07 eV (3.0%), where the percentages are of those energies' mean size. Its low work function can bring the program's warning of density in the vacuum, but 7.5 Å more vacuum moved the energies of NH₃, NH₂ and Br by at most 0.001 eV (0.1% of their binding). Vibrations are taken on a rigid slab, so by the reduced mass the stretch of a bond to one of its N, other than H's, can be a quarter or more too low.", "series": ["Thermal ALD on HfN(100) with H2 and then NH3, in which the metal's precursor changes", "Thermal ALD on HfN(100) from Hf(CH3O)(MeCp)2(CH3), in which the co-reactant changes", "Thermal ALD from Hf(CH3O)(MeCp)2(CH3) and H2 and then NH3, in which the film or its face changes"], "conditions": "Hf(CH3O)(MeCp)2(CH3) at 10 Pa for 2 s, then H2 at 100 Pa for 10 s, then NH3 at 100 Pa for 10 s, each followed by 5 s in vacuum.", "method": {"slab": "The slab was cut from the crystal at rev-vdW-DF2's lattice (a = 4.529 Å), and is 6.9 Å thick, with its lowest 50% of atoms held and Hf and N outermost. In rev-vdW-DF2 it had the lowest surface energy of 6 endings with the film's own formula, of 6 low-index faces that aren't polar, each in its smallest cell.", "dft": "Plane-wave PAW DFT in our DFT code. Each adsorbed fragment and each step was calculated alone on a slab about 11 to 14 Å wide. Learned potentials proposed poses and paths, and rev-vdW-DF2 gave the structures and the adsorbates' harmonic vibrations. r²SCAN+rVV10, optB88-vdW and RPBE are single points on those. optB88-vdW is close kin to rev-vdW-DF2, so their agreement shows little. RPBE has no dispersion, and can leave a molecule unbound on those structures, which acts as a false barrier to its landing, so its kinetics means little for bulky precursors.", "network": "The steps were listed by rule: the loss of each ligand, the scissions of small fragments, chosen transfers of H and of ligands, and the ways to volatile products. A step outside that list may be faster. A metal complex or silane that any of our cycles doses is taken only in the pose in which it lands, even where a step makes it on the face. Some have a form that is lower by 0.2 to about 2 eV, so such a step can be far too slow. A larger ligand breaks down only by the one or two routes that a rough search with the learned potential PET-MAD found easiest, and takes H in one order. That choice matters: for one Ru precursor, adding other cycles' carbon fragments cut the growth 7 to 600 times, and the precursor's own deposition thousands of times. On a nitride the metal can also take one NH3, or a fragment of it, which may have fewer H as ligands leave. It keeps that while its other ligands leave in one assumed order. The metal and its N then join a nitride as at a kink, bare or with one adsorbed O, or in the further run with one halogen, and nitrides can grow in every run. No N bridges two adsorbed metal atoms, and the slab's own N can be bonded to, but leaves only by way of the solid. An amine or a hydrazine gives the metal N only by breaking on the face. For crowding, species with only N, H and the metal count as a co-reactant's, whichever reactant brought their N.", "rates": "Harmonic transition-state theory, on the adsorbates' own modes less a saddle's lowest, with those under 50 cm⁻¹ raised to that, and ideal gases with their full entropy. There's no tunnelling, and equivalent paths count once. Diffusion and a molecule's landing in its adsorbed state are assumed to have no barrier. An atom joins or leaves a solid, with no barrier, as a bare adatom. On a flat face a lone one usually lies well above the solid, so the last ligand may leave more easily at a real step or island. A metal atom can also do so with one of the face's O, as at a kink, and in a further run with one halogen. Either can give etching, which may or may not be real. Where DFT's layers of a compound film's own elements, or of Al or Zn, gather into islands, atoms also pass straight between those and the solids, which can speed etching as well as growth, though a step's values are a lone adatom's. Other atoms first have to leave theirs.", "simulation": "Our own mean-field rate equations, with 15 sites a nm² and nothing fitted to measurements, ran from the clean face for up to 100 cycles. Residues can go on building up for thousands, so even a growth that isn't marked as still changing may later fall, or stop. By-products never return, one with a metal, Si or B but no C or H leaves no faster than its vapour pressure in that functional allows (where it isn't also a reactant, and the calculated solids and 100 Pa of O2 can make it up; RPBE's is often many powers of ten above the others', and can give false etching), and the face keeps its structure. In a cycle, residues stay on top and block the face, and a solid that their chemical potentials favour is only noted. The precursor was also run by itself, on the steps that all its cycles on this face share, and once more with its metal's carbides, nitrides, oxides and phosphides free to grow and one atomic layer of the film within reach. Any carbon of its own can also become graphite, with no barrier, in a third such run, and in no other. In those three its own O, and its N except on a nitride, are crowded as its other fragments are. No other solid has a surface of its own, so the model can miss the growth of an oxide that ends a real window. The cycles ended sooner only where they repeated exactly, or were very slow to integrate. Any others are marked as still changing if their deposit varied by over 5% plus 0.005 atoms a nm² in the last 30, unless they swing. A swing's mean can depend on the time steps. The metal and each calculated compound of the film's two elements can grow, with no barrier to nucleation or to mixing, though a bare metal atom reaches a compound only through its pure solid, and one atomic layer of the earlier film can react in each cycle, or in the whole of a reactant's run by itself. Many windows rest on that depth. Bare foreign adatoms that are under 1e-20 a site name no solid, unless the face also holds islands of them, or bare carbon chains.", "crowding": "A fragment's binding weakens as in DFT's layers of it, or of one with the same two or more atoms other than H, and steeply beyond the densest, which a small cell can make too sharp for a large ligand. Any other, and NH3, is raised by the layer's spreading pressure times its van der Waals footprint, and if it's volatile by at most its binding. Any attraction in DFT's layers is left out, unless single atoms gather into islands. A gas with a calculated vapour pressure counts as volatile above 1e-4 Pa, a sharp switch that can itself start or stop the growth. Only this cycle's own layers lend their curves, so another cycle on this face may crowd the same fragment differently. A molecule that may lie on top of the layer takes almost no room, so one that evaporates slowly can pile up past a layer. A metal complex's saddle is raised as its reactants are, and any other by the mean of its two sides. There are no hydrogen bonds between unlike species, so NH3 and H2O are hindered too much. In 5678 of our rev-vdW-DF2 calculations of a fragment or a saddle in a layer of another, made after this rule was chosen, the mean rise was 0.52 eV, and 0.80 eV by this rule, whose mean error was 0.50 eV (77% of the rises' mean size). 40% of those layers were of O, CO, Cl or F, and 75% on pure metals. A full layer can jam, since a step's products need their whole size in it, which can give a false lack of growth. Growth can be very sensitive to those sizes: making one residue 7% smaller cut one cycle's a hundredfold, and giving fragments that differ only in H their own sizes, in place of one, moved some onsets by over 200 K, in several functionals alike. The model also assumes that H crowds only H, that bare metal atoms crowd only each other, that a co-reactant's own O, N, halogen, Si, B, Al or Zn species crowd only each other (but for O beside a halide or oxide precursor), and that all the rest crowd each other. In DFT's layers those groups do crowd each other. The assumption stands in for a real layer's defects and for reactions on top of it, so the groups' amounts can add up to more than a real face holds. One further run has a single group. Where a layer was calculated in two cells, and its lone fragment binds more strongly in the wider one than in the narrower, that gain is left out, as is any smaller repulsion."}, "checks_against_measurements": ["This model missed our pass mark against published processes (70% of each outcome right, and temperatures within 50 K, better than guessing their median and 75% in order). So did an earlier version, whose cases guided its changes. It ran at its own doses, on flat faces, and is fitted to no case, but wasn't built blind to any. Growth counted, self-limited or not, at any temperature that the paper tried, unless one foreign solid stayed favoured. The figures are rev-vdW-DF2's. Its new cases are too few for a pass. Of 6 processes that grew the metal, it grew it in 3, but all of those are just old cases with one more dose. In 6 that grew an oxide or a nitride, it grew no metal, but nothing else either. For 7 precursors, its temperatures of decomposition were a mean 219 K from the published ones (42% of the absolute temperature; +162 K with its sign), or 120 K (23%; +40 K) if their carbon can become graphite, against 85 K for guessing their median. Many of the published ones are only upper bounds, and one is disputed. On the old cases, which are no test of the changes, it grew the metal in 19 of the 24 that did (RPBE in 4, and rev-vdW-DF2 in 2 if every adsorbate crowds every other), and wrongly in 3 of the 11 that didn't. It was off by 78 K (16%; +58 K) in 18 lowest reported temperatures of growth, against 47 K for guessing, and by 267 K (50%; +255 K) in 8 of decomposition, or 126 K (24%; +37 K) with graphite, against 86 K. Temperatures outside 50 to 650 °C count as those ends, and without graphite 9 of the 15 precursors didn't decompose below 650 °C. Most of the processes that grew the metal burn the ligands of Ru, Rh or Ir, and none confirms the model's growth from a chloride, or of a silicide or an aluminide.", "The model also missed our pass mark on published processes for Co, Cu, Ni, Pt, W and four nitrides, with no silicide or aluminide among them. They were listed beforehand, but the model was then changed after runs on closely related cycles, and a few weren't calculated. In rev-vdW-DF2 it grew the metal in 13 of 15 that did (7 if every adsorbate crowds every other, and 4 in RPBE), though two of those were only a Cu precursor's own decomposition. The count stayed at 13 until more of nitrogen's steps were added, which made it 14, but that came after these results had been seen, so the gain is no test. It grew the metal in just 2 of 12 more that had been set aside as poorer tests. It grew a conducting nitride in 2 of 10 that did, and only from 450 °C. Of 28 that gave an oxide, another nitride or nothing, it wrongly grew the conductor in 11 (4 with that crowding), and nothing in 14. With O₂ or O₃ as the only co-reactant, all 12 processes of Co, Cu, Ni and W really gave oxides, but it gave the metal in 7. It was off by a mean 122 K (23% of the absolute temperature; +89 K with its sign) in 11 lowest reported temperatures of growth, most of all on the nitrides, against 79 K for guessing their median. In 11 temperatures of decomposition, many only bounds and none on Cu or Ni, it was off by 264 K (51%; +264 K), or 135 K (26%; +84 K) with graphite, against 66 K. Those figures count as 650 °C the 2 that didn't grow below that, and the 7 that didn't decompose (1 with graphite).", "Against the tabulated enthalpies of 26 whole reactions of 12 precursors (halides, carbonyls and RuO₄), for each molecule of precursor, the mean absolute error was 1.57 eV (47% of the mean size) in rev-vdW-DF2, 1.59 (47%) in r²SCAN+rVV10, 1.94 (57%) in optB88-vdW and 1.76 (52%) in RPBE. Every one was too far uphill in every method, so the methods' spread doesn't show this error. VASP repeated three of them in all but RPBE, and was a further 0.05 to 0.36 eV uphill (2% to 13% of the error). In rev-vdW-DF2, 93 differences between them of over 0.3 eV (5.1 on average) were 15% off, and 95% had the right sign. So rev-vdW-DF2 missed our pass mark (0.5 eV and 15%). For 3 that burn two precursors' ligands, the mean absolute error was 5.53 eV (8.9% of the mean size) in rev-vdW-DF2, 4.46 (7.1%) in r²SCAN+rVV10, 5.67 (9.1%) in optB88-vdW and 4.88 (7.8%) in RPBE. So rev-vdW-DF2 missed our pass mark (the same).", "Against 15 barriers of small molecules on Ru, Rh, Ir and NiAl, derived from measurements (three are those of functionals that match molecular beams, one of them RPBE), the mean absolute error was 0.41 eV (46% of the mean size) in rev-vdW-DF2, 0.50 (55%) in r²SCAN+rVV10, 0.35 (39%) in optB88-vdW and 0.16 (18%) in RPBE. On average rev-vdW-DF2 put the 7 from the gas 0.56 eV (77%) too low, the 5 splittings on the surface 0.29 eV (31%) too low and the 3 recombinations 0.28 eV (22%) too high. In rev-vdW-DF2, 29 differences between them of over 0.2 eV (0.87 on average) were 58% off, and 86% had the right sign. So rev-vdW-DF2 missed our pass mark (0.2 eV and 25%, with differences under 50% off and 85% right in sign). RPBE met it. Trends between faces are barely tested. No measured case had a halogen, a precursor or a large ligand, or was on Mo or a silicide.", "Against 9 binding energies of H, O and small molecules on Ru, Rh and Ir, derived from measurements, the mean absolute error was 0.33 eV (29% of the mean size) in rev-vdW-DF2, 0.49 (43%) in r²SCAN+rVV10, 0.33 (29%) in optB88-vdW and 0.29 (25%) in RPBE. In rev-vdW-DF2, all of them were too strong. RPBE's error is mostly that of NH₃ and two alkanes, which it binds too weakly or not at all. In rev-vdW-DF2, 7 differences between them of over 0.2 eV (0.61 on average) were 25% off, and 100% had the right sign. So rev-vdW-DF2 missed our pass mark (0.2 eV and 25%, with differences under 50% off and 85% right in sign). Trends between faces are barely tested. No measured case had a halogen, a precursor or a large ligand, or was on Mo or a compound."], "this_network": {"fragments": 106, "steps": {"with a saddle": 183, "with no saddle on their lowest proposed path": 3, "with an estimated top": 17, "left out for want of a value": 1}, "layers": 18, "left_out": ["Hf(CH3O)(MeCp)2(CH3)* + H* → Hf(CH3O)(MeCp)(CH3)* + MeCpH*"]}, "how_steps_are_given": "Each functional's list is the reaction energy and the barrier (electronic, in eV), and log10 of the rate constant per second at 200, 300 and 400 °C. All are for the bare face, and count from reactants that lie apart, so crowding changes them. A rate is the constant times each reactant's coverage, and a landing's is for one site at its dose's pressure. The bonds and the prefactor are rev-vdW-DF2's, and the prefactor goes with the electronic barrier at 300 °C. The lists of fastest steps rank only scissions, chosen transfers and desorption, and not additions or most other reverse steps, which may be faster.", "cycle": {"simulation": "rev-vdW-DF2's at 325 °C", "outcome": "unlimited growth, off the film's composition, with solid C favoured", "its last cycle's balance for each Hf atom, to two figures, without traces but with side reactions, which an endless supply of gas can make huge": "Hf(CH3O)(MeCp)2(CH3)(g) + 15 NH3(g) → 0.33 Hf3N4(s) + 2 cyclo[C(CH2)CHCHCHCH](g) + 0.46 C2H4(g) + CO(g) + 25 H2(g) + 6.8 N2(g) + 0.072 CH3(g)", "doubt": "For its gases to leave at 325 °C, the model's crowding has to weaken their binding: cyclo[C(CH2)CHCHCHCH]'s by at least 1.0 eV. On a real face they may stay, or react in another way.", "route": "One closed route along that cycle's net flows, for one unit of Hf3N4. Others run beside it, so its net reaction needn't be the balance. On balance this route takes up no H2.", "net": {"reaction": "3 Hf(CH3O)(MeCp)2(CH3)(g) + 4 NH3(g) → Hf3N4(s) + 6 cyclo[C(CH2)CHCHCHCH](g) + 3/2 C2H4(g) + 3 CO(g) + 15 H2(g)", "electronic energy, and free energy at 200, 300 and 400 °C with each gas at 1 bar, in eV": {"rev-vdW-DF2": [16.33, 1.36, -1.0, -3.39], "r²SCAN+rVV10": [18.61, 3.64, 1.27, -1.12], "optB88-vdW": [15.75, 0.78, -1.59, -3.98], "RPBE": [15.46, 0.49, -1.88, -4.27]}, "agreement": "The functionals disagree on the sign at 300 °C, where they differ by up to 3.15 eV, or 220% of its mean size."}, "doses": [{"dose": "Hf(CH3O)(MeCp)2(CH3)", "sum": "3 Hf(CH3O)(MeCp)2(CH3)(g) + 2 NH2* + 2 NH* → Hf3N4(s) + 6 cyclo[C(CH2)CHCHCHCH](g) + 3/2 C2H4(g) + 3 CO(g) + 12 H2(g)", "steps": [{"step": "Hf(CH3O)(MeCp)2(CH3)(g) → Hf(CH3O)(MeCp)2(CH3)*", "times": "3", "rev-vdW-DF2": [-2.26, 0.0, 3.6, 3.6, 3.5], "r²SCAN+rVV10": [-2.85, 0.0, 3.6, 3.6, 3.5], "optB88-vdW": [-2.52, 0.0, 3.6, 3.6, 3.5], "RPBE": [0.3, 0.3, -6.2, -5.6, -5.1]}, {"step": "Hf(CH3O)(MeCp)2(CH3)* → Hf(CH3O)(MeCp)(CH3)* + (MeCp)*", "times": "3", "note": "Its top isn't a converged saddle, but is held where a learned potential's was.", "rev-vdW-DF2": [-0.88, 0.37, 9.2, 9.9, 10.4], "r²SCAN+rVV10": [-0.96, 0.3, 9.9, 10.5, 10.9], "optB88-vdW": [-0.91, 0.3, 9.9, 10.5, 10.9], "RPBE": [-0.95, 0.24, 10.5, 11.0, 11.3], "log10_prefactor": 13.1}, {"step": "Hf(CH3O)(MeCp)(CH3)* → Hf(MeCp)(CH3)* + CH3O*", "times": "3", "rev-vdW-DF2": [0.51, 1.2, 0.4, 2.5, 4.1], "r²SCAN+rVV10": [0.42, 1.16, 0.9, 3.0, 4.4], "optB88-vdW": [0.48, 1.15, 0.9, 3.0, 4.4], "RPBE": [0.13, 1.12, 1.3, 3.3, 4.7], "bonds_at_the_saddle": "Hf–O 3.34 Å", "log10_prefactor": 13.1}, {"step": "Hf(MeCp)(CH3)* → Hf(MeCp)* + CH3*", "times": "3", "rev-vdW-DF2": [0.82, 1.27, -1.0, 1.4, 3.1], "r²SCAN+rVV10": [0.68, 1.18, -0.1, 2.1, 3.7], "optB88-vdW": [0.71, 1.18, -0.1, 2.2, 3.7], "RPBE": [0.25, 0.99, 2.0, 3.9, 5.2], "bonds_at_the_saddle": "Hf–C 3.88 Å", "log10_prefactor": 12.5}, {"step": "CH3O* → HCHO* + H*", "times": "3", "rev-vdW-DF2": [0.35, 1.43, -1.6, 0.7, 2.4], "r²SCAN+rVV10": [0.05, 1.44, -1.8, 0.6, 2.3], "optB88-vdW": [0.2, 1.39, -1.2, 1.1, 2.7], "RPBE": [0.39, 1.52, -2.6, -0.1, 1.7], "bonds_at_the_saddle": "C–H 2.52 Å", "log10_prefactor": 13.3}, {"step": "HCHO* → HCO* + H*", "times": "3", "rev-vdW-DF2": [0.58, 1.06, 3.2, 4.9, 6.1], "r²SCAN+rVV10": [0.58, 1.13, 2.4, 4.3, 5.6], "optB88-vdW": [0.52, 1.06, 3.2, 4.9, 6.1], "RPBE": [0.57, 1.15, 2.2, 4.1, 5.5], "bonds_at_the_saddle": "C–H 1.77 Å", "log10_prefactor": 14.2}, {"step": "HCO* → CO* + H*", "times": "3", "note": "Its lowest proposed path had no saddle. Any further barrier is the height of a pose on that path over the lowest one.", "rev-vdW-DF2": [0.32, 0.78, 6.6, 8.0, 9.0], "r²SCAN+rVV10": [0.34, 0.88, 5.6, 7.2, 8.3], "optB88-vdW": [0.28, 0.82, 6.2, 7.6, 8.7], "RPBE": [0.1, 0.64, 8.1, 9.3, 10.1], "log10_prefactor": 14.9}, {"step": "CO* → CO(g)", "times": "3", "rev-vdW-DF2": [1.16, 1.16, 3.6, 5.6, 7.0], "r²SCAN+rVV10": [1.28, 1.28, 2.3, 4.5, 6.0], "optB88-vdW": [1.21, 1.21, 3.0, 5.1, 6.5], "RPBE": [0.84, 0.84, 7.0, 8.4, 9.4], "log10_prefactor": 15.8}, {"step": "CH3* → CH2* + H*", "times": "3", "rev-vdW-DF2": [0.74, 1.55, -3.0, -0.3, 1.5], "r²SCAN+rVV10": [0.5, 1.54, -2.9, -0.3, 1.6], "optB88-vdW": [0.63, 1.49, -2.4, 0.1, 1.9], "RPBE": [0.82, 1.69, -4.5, -1.6, 0.5], "bonds_at_the_saddle": "C–H 1.92 Å", "log10_prefactor": 13.3}, {"step": "2 CH2* → C2H4*", "times": "3/2", "rev-vdW-DF2": [-0.79, 0.81, 4.5, 6.1, 7.1], "r²SCAN+rVV10": [-0.55, 1.11, 1.4, 3.5, 4.9], "optB88-vdW": [-0.7, 0.87, 3.9, 5.6, 6.7], "RPBE": [-0.85, 0.92, 3.4, 5.1, 6.3], "bonds_at_the_saddle": "C–C 2.32 Å", "log10_prefactor": 13.2}, {"step": "C2H4* → C2H4(g)", "times": "3/2", "rev-vdW-DF2": [0.98, 0.98, 5.9, 7.7, 8.9], "r²SCAN+rVV10": [1.46, 1.46, 0.8, 3.5, 5.3], "optB88-vdW": [1.14, 1.14, 4.2, 6.3, 7.7], "RPBE": [0.53, 0.53, 10.7, 11.7, 12.3], "log10_prefactor": 16.3}, {"step": "2 NH* → NH2* + N*", "rev-vdW-DF2": [0.31, 0.72, 5.0, 6.1, 6.9], "r²SCAN+rVV10": [0.36, 0.76, 4.6, 5.8, 6.7], "optB88-vdW": [0.39, 0.82, 3.9, 5.3, 6.2], "RPBE": [0.72, 1.11, 0.9, 2.7, 4.0], "bonds_at_the_saddle": "N–H 1.33 Å, N–H 1.31 Å", "log10_prefactor": 12.5}, {"step": "Hf(MeCp)* + NH2* → Hf(MeCp)(NH2)*", "times": "3", "rev-vdW-DF2": [-1.22, 0.26, 10.3, 10.7, 11.0], "r²SCAN+rVV10": [-1.11, 0.35, 9.3, 10.0, 10.4], "optB88-vdW": [-1.15, 0.27, 10.2, 10.7, 11.0], "RPBE": [-0.87, 0.37, 9.1, 9.8, 10.3], "bonds_at_the_saddle": "Hf–N 3.22 Å", "log10_prefactor": 13.0}, {"step": "Hf(MeCp)(NH2)* → Hf(MeCp)(NH)* + H*", "times": "3", "rev-vdW-DF2": [-0.21, 0.71, 6.5, 7.6, 8.3], "r²SCAN+rVV10": [-0.43, 0.74, 6.2, 7.3, 8.1], "optB88-vdW": [-0.38, 0.72, 6.4, 7.5, 8.3], "RPBE": [-0.27, 0.83, 5.2, 6.5, 7.4], "bonds_at_the_saddle": "N–H 1.40 Å", "log10_prefactor": 13.8}, {"step": "Hf(MeCp)(NH)* → Hf(MeCp)N* + H*", "times": "3", "rev-vdW-DF2": [0.56, 1.01, 3.1, 4.8, 5.9], "r²SCAN+rVV10": [0.35, 1.01, 3.1, 4.7, 5.9], "optB88-vdW": [0.4, 1.03, 2.8, 4.6, 5.8], "RPBE": [0.49, 1.06, 2.5, 4.3, 5.5], "bonds_at_the_saddle": "N–H 1.46 Å", "log10_prefactor": 13.6}, {"step": "Hf(MeCp)N* → HfN* + (MeCp)*", "times": "3", "note": "Its top is the highest of several saddles.", "rev-vdW-DF2": [0.58, 1.03, 1.8, 3.7, 5.0], "r²SCAN+rVV10": [0.64, 1.12, 0.9, 2.9, 4.3], "optB88-vdW": [0.53, 0.97, 2.5, 4.2, 5.5], "RPBE": [0.79, 1.3, -1.0, 1.3, 3.0], "bonds_at_the_saddle": "Hf–C 3.77 Å", "log10_prefactor": 12.8}, {"step": "(MeCp)* → cyclo[C(CH2)CHCHCHCH]* + H*", "times": "6", "rev-vdW-DF2": [-0.34, 1.12, 2.0, 3.8, 5.0], "r²SCAN+rVV10": [-0.68, 1.06, 2.6, 4.3, 5.5], "optB88-vdW": [-0.49, 1.11, 2.1, 3.9, 5.1], "RPBE": [-0.34, 1.29, 0.1, 2.2, 3.7], "bonds_at_the_saddle": "C–H 1.63 Å", "log10_prefactor": 13.6}, {"step": "cyclo[C(CH2)CHCHCHCH]* → cyclo[C(CH2)CHCHCHCH](g)", "times": "6", "rev-vdW-DF2": [3.27, 3.27, -17.0, -11.0, -6.8], "r²SCAN+rVV10": [3.9, 3.9, -23.7, -16.5, -11.5], "optB88-vdW": [3.44, 3.44, -18.8, -12.5, -8.1], "RPBE": [1.99, 1.99, -3.4, 0.2, 2.7], "log10_prefactor": 17.7}, {"step": "HfN* → HfN(s), as at a kink, with no saddle by assumption", "times": "3", "reaction_energy_eV": {"rev-vdW-DF2": -3.27, "r²SCAN+rVV10": -3.31, "optB88-vdW": -3.12, "RPBE": -2.89}}, {"step": "3 HfN(s) + N* → Hf3N4(s)", "reaction_energy_eV": {"rev-vdW-DF2": -1.29, "r²SCAN+rVV10": -1.35, "optB88-vdW": -1.24, "RPBE": -0.97}}, {"step": "2 H* → H2*", "times": "12", "rev-vdW-DF2": [0.57, 1.15, 0.9, 3.0, 4.5], "r²SCAN+rVV10": [0.92, 1.37, -1.5, 1.1, 2.9], "optB88-vdW": [0.73, 1.28, -0.5, 1.8, 3.5], "RPBE": [0.76, 1.35, -1.2, 1.3, 3.0], "bonds_at_the_saddle": "H–H 1.17 Å", "log10_prefactor": 13.1}, {"step": "H2* → H2(g)", "times": "12", "rev-vdW-DF2": [0.15, 0.15, 12.4, 12.5, 12.6], "r²SCAN+rVV10": [0.22, 0.22, 11.7, 11.9, 12.1], "optB88-vdW": [12.3, 12.5, 12.5], "RPBE": [-0.05, 0.0, 13.0, 13.1, 13.1], "log10_prefactor": 13.9}]}, {"dose": "NH3", "sum": "4 NH3(g) → 3 H2(g) + 2 NH2* + 2 NH*", "steps": [{"step": "NH3(g) → NH3*", "times": "4", "rev-vdW-DF2": [-1.07, 0.0, 5.3, 5.2, 5.2], "r²SCAN+rVV10": [-1.17, 0.0, 5.3, 5.2, 5.2], "optB88-vdW": [-1.11, 0.0, 5.3, 5.2, 5.2], "RPBE": [-0.59, 0.0, 5.3, 5.2, 5.2]}, {"step": "NH3* → NH2* + H*", "times": "6", "rev-vdW-DF2": [-0.43, 1.02, 2.7, 4.3, 5.4], "r²SCAN+rVV10": [-0.74, 0.99, 3.0, 4.5, 5.6], "optB88-vdW": [-0.59, 1.06, 2.3, 4.0, 5.2], "RPBE": [-0.46, 1.06, 2.2, 3.9, 5.1], "bonds_at_the_saddle": "N–H 1.46 Å", "log10_prefactor": 13.3}, {"step": "2 NH2* → NH3* + NH*", "times": "2", "rev-vdW-DF2": [1.08, 1.08, 3.5, 5.6, 7.1], "r²SCAN+rVV10": [1.15, 1.15, 2.7, 5.0, 6.6], "optB88-vdW": [1.06, 1.06, 3.7, 5.8, 7.3], "RPBE": [0.8, 0.8, 6.5, 8.1, 9.2], "bonds_at_the_saddle": "N–H 1.41 Å, N–H 1.25 Å", "log10_prefactor": 15.1}, {"step": "2 H* → H2*", "times": "3", "values": "as above"}, {"step": "H2* → H2(g)", "times": "3", "values": "as above"}]}]}, "competing_reactions": {"fastest_steps_of_each_reactant_and_ligand": {"Hf(CH3O)(MeCp)2(CH3)*": [{"step": "Hf(CH3O)(MeCp)2(CH3)* → Hf(CH3O)(MeCp)(CH3)* + (MeCp)*", "values": "as above"}, {"step": "Hf(CH3O)(MeCp)2(CH3)* → Hf(CH3O)(MeCp)2* + CH3*", "note": "Its top is the highest of several saddles.", "rev-vdW-DF2": [0.79, 3.4, 4.9, 6.0], "r²SCAN+rVV10": [-0.28, 0.76, 3.7, 5.2, 6.2], "optB88-vdW": [-0.18, 0.78, 3.5, 5.0, 6.1], "RPBE": [-0.3, 0.96, 1.6, 3.4, 4.7], "bonds_at_the_saddle": "Hf–C 4.08 Å", "log10_prefactor": 11.9}, {"step": "Hf(CH3O)(MeCp)2(CH3)* → Hf(CH3O)(MeCp)2(CH2)* + H*", "rev-vdW-DF2": [0.09, 1.1, 2.5, 4.3, 5.6], "r²SCAN+rVV10": [-0.13, 1.1, 2.5, 4.3, 5.6], "optB88-vdW": [-0.06, 1.07, 2.8, 4.6, 5.8], "RPBE": [-0.2, 1.16, 1.9, 3.8, 5.1], "bonds_at_the_saddle": "C–H 1.75 Å", "log10_prefactor": 14.0}, {"step": "Hf(CH3O)(MeCp)2(CH3)* → Hf(CH3O)(MeCp)2(CH3)(g)", "rev-vdW-DF2": [2.26, 2.26, -4.4, -0.2, 2.7], "r²SCAN+rVV10": [2.85, 2.85, -10.6, -5.3, -1.7], "optB88-vdW": [2.52, 2.52, -7.1, -2.5, 0.8], "RPBE": [-0.3, 0.0, 13.0, 13.1, 13.1], "log10_prefactor": 19.7}], "H2*": [{"step": "H2* → H2(g)", "values": "as above"}, {"step": "H2* → 2 H*", "rev-vdW-DF2": [-0.57, 0.58, 6.6, 7.4, 8.0], "r²SCAN+rVV10": [-0.92, 0.45, 7.9, 8.6, 9.0], "optB88-vdW": [-0.73, 0.55, 6.9, 7.7, 8.2], "RPBE": [-0.76, 0.58, 6.5, 7.4, 8.0], "bonds_at_the_saddle": "H–H 1.17 Å", "log10_prefactor": 12.5}], "NH3*": [{"step": "NH3* + NH* → 2 NH2*", "rev-vdW-DF2": [-1.08, 0.0, 13.0, 13.1, 13.1], "r²SCAN+rVV10": [-1.15, 0.0, 13.0, 13.1, 13.1], "optB88-vdW": [-1.06, 0.0, 13.0, 13.1, 13.1], "RPBE": [-0.8, 0.0, 13.0, 13.1, 13.1], "bonds_at_the_saddle": "N–H 1.41 Å, N–H 1.25 Å", "log10_prefactor": 13.1}, {"step": "NH3* + N* → NH2* + NH*", "rev-vdW-DF2": [-1.4, 0.0, 13.0, 13.1, 13.1], "r²SCAN+rVV10": [-1.51, 0.0, 13.0, 13.1, 13.1], "optB88-vdW": [-1.45, 0.0, 13.0, 13.1, 13.1], "RPBE": [-1.52, 0.0, 13.0, 13.1, 13.1], "bonds_at_the_saddle": "N–H 1.44 Å, N–H 1.26 Å", "log10_prefactor": 13.1}, {"step": "NH3* + O* → NH2* + OH*", "rev-vdW-DF2": [-0.64, 0.0, 13.0, 13.1, 13.1], "r²SCAN+rVV10": [-0.71, 0.0, 13.0, 13.1, 13.1], "optB88-vdW": [-0.61, 0.0, 13.0, 13.1, 13.1], "RPBE": [-0.45, 0.0, 13.0, 13.1, 13.1], "bonds_at_the_saddle": "N–H 1.31 Å, H–O 1.24 Å", "log10_prefactor": 13.1}, {"step": "NH3* → NH3(g)", "rev-vdW-DF2": [1.07, 1.07, 4.5, 6.3, 7.5], "r²SCAN+rVV10": [1.17, 1.17, 3.4, 5.4, 6.7], "optB88-vdW": [1.11, 1.11, 4.1, 5.9, 7.2], "RPBE": [0.59, 0.59, 9.6, 10.5, 11.1], "log10_prefactor": 15.7}, {"step": "NH3* → NH2* + H*", "values": "as above"}], "CH3*": [{"step": "CH3* → CH2* + H*", "values": "as above"}, {"step": "CH3* → CH3(g)", "rev-vdW-DF2": [2.48, 2.48, -10.1, -5.7, -2.7], "r²SCAN+rVV10": [2.57, 2.57, -11.0, -6.5, -3.3], "optB88-vdW": [2.55, 2.55, -10.9, -6.4, -3.2], "RPBE": [2.18, 2.18, -6.9, -3.1, -0.4], "log10_prefactor": 16.1}], "(MeCp)*": [{"step": "(MeCp)* → cyclo[C(CH2)CHCHCHCH]* + H*", "values": "as above"}], "CH3O*": [{"step": "CH3O* + NH3* → CH3OH* + NH2*", "rev-vdW-DF2": [0.95, 1.03, 1.0, 2.8, 4.1], "r²SCAN+rVV10": [0.97, 1.04, 0.8, 2.6, 4.0], "optB88-vdW": [0.97, 1.02, 0.8, 2.7, 4.0], "RPBE": [1.13, 1.13, -0.9, 1.3, 2.8], "bonds_at_the_saddle": "N–H 3.86 Å, O–H 0.97 Å", "log10_prefactor": 11.9}, {"step": "CH3O* → HCHO* + H*", "values": "as above"}, {"step": "CH3O* → CH3* + O*", "rev-vdW-DF2": [-0.44, 1.99, -8.1, -4.5, -2.0], "r²SCAN+rVV10": [-0.76, 2.04, -8.6, -5.0, -2.4], "optB88-vdW": [-0.63, 1.93, -7.4, -4.0, -1.6], "RPBE": [-0.71, 2.11, -9.4, -5.6, -3.0], "bonds_at_the_saddle": "C–O 1.96 Å", "log10_prefactor": 13.0}]}, "the_precursor_alone": {"about": "One dose and purge of the precursor on the clean face at 400 °C, in rev-vdW-DF2's simulation.", "gases_given_off_less_taken_up_per_nm2": {"H2(g)": 8.9, "cyclo[C(CH2)CHCHCHCH](g)": 3.5, "Hf(CH3O)(MeCp)2(CH3)(g)": -3.0, "CO(g)": 3.0, "C2H4(g)": 1.3, "CH3(g)": 0.39, "CH4(g)": 0.033}, "left_on_each_nm2": {"Hf*": 2.9, "cyclo[C(CH2)CHCHCHCH]*": 2.5}, "one_of_its_routes": "Hf(CH3O)(MeCp)2(CH3)(g) → Hf* + 2 cyclo[C(CH2)CHCHCHCH](g) + 1/2 C2H4(g) + CO(g) + 3 H2(g)", "steps": [{"step": "Hf(CH3O)(MeCp)2(CH3)(g) → Hf(CH3O)(MeCp)2(CH3)*", "values": "as above"}, {"step": "Hf(CH3O)(MeCp)2(CH3)* → Hf(CH3O)(MeCp)(CH3)* + (MeCp)*", "values": "as above"}, {"step": "Hf(CH3O)(MeCp)(CH3)* → Hf(MeCp)(CH3)* + CH3O*", "values": "as above"}, {"step": "Hf(MeCp)(CH3)* → Hf(MeCp)* + CH3*", "values": "as above"}, {"step": "Hf(MeCp)* → Hf(cyclo[C(CH2)CHCHCHCH])* + H*", "rev-vdW-DF2": [-0.35, 0.79, 5.7, 6.9, 7.8], "r²SCAN+rVV10": [-0.5, 0.92, 4.3, 5.7, 6.8], "optB88-vdW": [-0.42, 0.84, 5.1, 6.4, 7.4], "RPBE": [-0.13, 0.98, 3.7, 5.2, 6.3], "bonds_at_the_saddle": "C–H 1.44 Å", "log10_prefactor": 13.8}, {"step": "Hf(cyclo[C(CH2)CHCHCHCH])* → Hf* + cyclo[C(CH2)CHCHCHCH]*", "note": "Its top is the highest of several saddles.", "rev-vdW-DF2": [1.19, 1.75, -5.2, -2.0, 0.2], "r²SCAN+rVV10": [1.0, 1.62, -3.8, -0.9, 1.1], "optB88-vdW": [0.99, 1.56, -3.2, -0.4, 1.6], "RPBE": [1.6, 2.13, -9.2, -5.4, -2.7], "bonds_at_the_saddle": "Hf–C 3.29 Å", "log10_prefactor": 13.4}, {"step": "(MeCp)* → cyclo[C(CH2)CHCHCHCH]* + H*", "values": "as above"}, {"step": "cyclo[C(CH2)CHCHCHCH]* → cyclo[C(CH2)CHCHCHCH](g)", "times": "2", "values": "as above"}, {"step": "CH3O* → HCHO* + H*", "values": "as above"}, {"step": "HCHO* → HCO* + H*", "values": "as above"}, {"step": "HCO* → CO* + H*", "values": "as above"}, {"step": "CO* → CO(g)", "values": "as above"}, {"step": "CH3* → CH2* + H*", "values": "as above"}, {"step": "2 CH2* → C2H4*", "times": "1/2", "values": "as above"}, {"step": "C2H4* → C2H4(g)", "times": "1/2", "values": "as above"}, {"step": "2 H* → H2*", "times": "3", "values": "as above"}, {"step": "H2* → H2(g)", "times": "3", "values": "as above"}]}, "by_thermodynamics": {"about": "Each reactant's most favourable overall reaction by itself or with the film, whatever its rate, among the calculated solids and this network's gases, by rev-vdW-DF2's free energy at 300 °C.", "Hf(CH3O)(MeCp)2(CH3)": {"reaction": "Hf(CH3O)(MeCp)2(CH3)(g) → 1/2 HfO2(s) + 1/2 HfC(s) + 17/2 C(s) + 5 CH4(g)", "electronic energy, and free energy at 200, 300 and 400 °C with each gas at 1 bar, in eV": {"rev-vdW-DF2": [-6.5, -8.83, -9.25, -9.66], "r²SCAN+rVV10": [-6.78, -9.12, -9.54, -9.95], "optB88-vdW": [-6.64, -8.98, -9.4, -9.8], "RPBE": [-5.57, -7.91, -8.33, -8.73]}, "agreement": "The functionals agree on the sign at 300 °C, where they differ by up to 1.21 eV, or 13% of its mean size."}, "H2": "none", "NH3": {"reaction": "3 HfN(s) + NH3(g) → Hf3N4(s) + 3/2 H2(g)", "electronic energy, and free energy at 200, 300 and 400 °C with each gas at 1 bar, in eV": {"rev-vdW-DF2": [-0.07, -0.45, -0.47, -0.5], "r²SCAN+rVV10": [-0.35, -0.73, -0.75, -0.77], "optB88-vdW": [-0.27, -0.65, -0.67, -0.69], "RPBE": [0.44, 0.06, 0.04, 0.02]}, "agreement": "The functionals disagree on the sign at 300 °C, where they differ by up to 0.79 eV, or 164% of its mean size."}}, "decomposition_in_the_gas": {"method": "Single points in Gaussian bases in our DFT code, on PBE0-D3(BJ) structures, for the single steps that a search with the learned potential OrbMol-v2 found likeliest. Saddles have transition-state theory's rates, and bonds that break without one a ceiling, from rejoining at every collision. The rates are for 10 Pa of the vapour in 100 Pa of N2, and are forward ones alone, so less is lost where the products rejoin. Surfaces, chains and routes of several steps aren't counted, and can be far faster. Against 5 measured rates of silanes' and aluminium alkyls' eliminations at high pressure, the rates were off by a mean factor of 18.1 in ωB97M-V, 19.8 in PBE0-D3(BJ) and 86.0 in r²SCAN-D4. As free-energy barriers, in ωB97M-V, 8 differences between them of over 0.2 eV (0.68 on average) were 29% off, and 100% had the right sign. So ωB97M-V missed our pass mark (tenfold, with differences under 50% off and 85% right in sign). No transition metal's rate was checked, nor the slowing at low pressure. These rates aren't in the simulation.", "Hf(CH3O)(MeCp)2(CH3)": {"fastest_at_400_°C": "Hf(CH3O)(MeCp)2(CH3) → Hf(HCHO)(MeCp)2 + CH4", "log10 of the calculated channels' forward rate per second at 200, 300 and 400 °C": {"ωB97M-V": [-6.5, -3.2, -0.9], "PBE0-D3(BJ)": [-4.5, -1.6, 0.5], "r²SCAN-D4": [-4.0, -1.2, 0.8], "ωB97M(2)": [-5.5, -2.4, -0.2]}}, "H2": {"fastest_at_400_°C": "H2 → 2 H", "log10 of a ceiling on the calculated channels' forward rate per second at 200, 300 and 400 °C": {"ωB97M-V": [-39.8, -31.6, -25.8], "PBE0-D3(BJ)": [-38.0, -30.1, -24.5], "r²SCAN-D4": [-39.4, -31.3, -25.6], "ωB97M(2)": [-39.8, -31.6, -25.8], "CCSD(T)": [-40.2, -31.9, -26.1]}}, "NH3": {"fastest_at_400_°C": "NH3 → NH2 + H", "log10 of a ceiling on the calculated channels' forward rate per second at 200, 300 and 400 °C": {"ωB97M-V": [-38.2, -29.6, -23.6], "PBE0-D3(BJ)": [-36.8, -28.6, -22.7], "r²SCAN-D4": [-36.3, -28.1, -22.3], "ωB97M(2)": [-38.4, -29.8, -23.8], "CCSD(T)": [-37.9, -29.4, -23.5]}}}}, "simulated_growth": {"about": "Simulated every 25 °C. Growth is the metal's atoms a nm² in the last cycle, and counts from 0.15. It's unlimited, as in chemical vapour deposition, if it's over 30 or if a dose of the precursor by itself still deposits over a quarter as much after 200 to 1,900 s of it, on the shared steps, which lack any traps or routes that this cycle's add. That deposit may then still be changing, by tenfold or more. What one reactant deposits otherwise is named at about that share, and etching is a net loss of the metal. Such rates assume an endless supply of gas. Self-limited growth needn't be saturated, since the cycle may clear the residues that stop a reactant by itself. A window is where growth is self-limited, the metal's share of the deposit is within 9 at.% of the film's, the precursor doesn't go on depositing with its residues, and no foreign solid is named. One is named only if it's favoured at the end of every dose (in unlimited growth, of the precursor's), among the elements and the incomplete set of compounds, nearly all binary, that were calculated. The face also has to hold over one atom a nm² of each of its foreign elements, even if only in whole ligands, so a solid may be favoured within a window too. Of several, the one that gains most for each of its atoms is named, though another may be more stable. Here a deposit with over 7 N for 6 Hf is off the film's composition too, since Hf3N4 would otherwise count as HfN. All four functionals put every checked deposition from a halide, a carbonyl or RuO4 too far uphill, by about half of its enthalpy's mean size, so a lack of growth, or etching, may be false even where they agree.", "doubt": "On a nitride the model has only some of the states through which a real cycle may run, and the metal has to lose its halogens and organic ligands before it joins the film. That can decide the outcome, so a lack of growth may be false. In rev-vdW-DF2 a deposit of another composition grows at 325 to 650 °C, which doesn't count as the film. At 325 °C the solids gain 1.3 N for each Hf. Any metal from the precursor by itself grows at this compound face's rates, though it would soon cover the face, so such growth may be false. As the precursor lands, a ligand already lets go of much of its hold on the metal, so its binding includes that, and its first barriers aren't those of the whole molecule. Whether a search finds such a form is partly chance, and can make similar precursors' binding differ by over 2 eV. The precursor's carbon has no sink in the model's main runs, so any that stays shuts the face, and limits the growth by assumption. A lack of deposition by the precursor alone, or a window's upper end, is therefore no sign that it's stable. In the other limit, if its carbon can also become graphite with no barrier, which may be too easy, the precursor alone first goes on depositing at 325 °C in rev-vdW-DF2. Only bare C atoms and chains become graphite, so any other fragments can jam the face, and delay that by over 100 K.", "rev-vdW-DF2": {"outcomes": {"50 to 75 °C": "no growth of HfN", "100 to 300 °C": "no growth of HfN, with solid C favoured", "325 to 525 °C": "unlimited growth, off the film's composition, with solid C favoured", "550 to 650 °C": "unlimited growth, off the film's composition, with solid HfC favoured"}, "°C": [100, 150, 200, 250, 300, 350, 400], "Hf in a cycle": [0, 0, 0, 0.01, 0.089, 0.57, 2.1], "N in a cycle": [0.023, 0, 0, 0.014, 0.12, 0.77, 2.8], "Hf from the precursor alone, with no sink for its carbon": [0, 0, 0, 0, 0.042, 0.46, 2.1], "Hf from the precursor alone, if its residues can form solids, and its carbon graphite, with no barrier": [0, 0, 0, 0, 0.043, 0.46, 2.1], "C left in broken ligands by its first dose": [4.4, 6.5, 6.5, 7.0, 11, 16, 16], "at_300_°C_where_the_cycles_give_no_growth": {"left_on_each_nm2": {"cyclo[C(CH2)CHCHCHCH]*": 2.6, "NH2*": 2.3, "NH*": 1.8}, "most_limiting_step": "cyclo[C(CH2)CHCHCHCH]* → cyclo[C(CH2)CHCHCHCH](g), in the dose and purge of Hf(CH3O)(MeCp)2(CH3). Its barrier on the bare face is 3.27 eV. Made ten times faster both ways, it raises the growth a few cycles later from 0.089 to 0.24, the most of 26 tried that pile up no residue. Over the last 20 of 200 more cycles the mean growth is 0.24 with that haste, and 0.089 without."}}, "r²SCAN+rVV10": {"outcomes": {"50 to 75 °C": "no growth of HfN", "100 to 125 °C": "no growth of HfN, with solid HfO2 favoured", "150 to 325 °C": "no growth of HfN, with solid C favoured", "350 °C": "no growth of HfN", "375 to 450 °C": "unlimited growth, off the film's composition, with solid C favoured", "475 to 500 °C": "unlimited growth, off the film's composition, with solid C favoured; a dose converts or removes nearly all of the main solid within reach, so the amounts may depend on that assumed depth", "525 to 600 °C": "unlimited growth, off the film's composition, with solid HfC favoured; a dose converts or removes nearly all of the main solid within reach, so the amounts may depend on that assumed depth", "625 to 650 °C": "unlimited growth, off the film's composition, with solid HfC favoured"}, "°C": [100, 150, 200, 250, 300, 350, 400], "Hf in a cycle": [0, 0, 0, 0, 0.011, 0.067, 0.44], "N in a cycle": [0, 0.026, 0, 0, 0.015, 0.089, 0.58], "Hf from the precursor alone, with no sink for its carbon": [0, 0, 0, 0, 0, 0.069, 0.45], "Hf from the precursor alone, if its residues can form solids, and its carbon graphite, with no barrier": [0, 0, 0, 0, 0, 0.069, 0.46], "still_changing_in_the_last_cycle": "150 °C", "C left in broken ligands by its first dose": [6.4, 6.6, 6.6, 7.2, 13, 15, 16], "at_350_°C_where_the_cycles_give_no_growth": {"left_on_each_nm2": {"NH*": 4.1, "cyclo[C(CH2)CHCHCHCH]*": 2.6, "NH2*": 1.6, "H*": 0.12}, "most_limiting_step": "cyclo[C(CH2)CHCHCHCH]* → cyclo[C(CH2)CHCHCHCH](g), in the dose and purge of Hf(CH3O)(MeCp)2(CH3). Its barrier on the bare face is 3.90 eV. Made ten times faster both ways, it raises the growth a few cycles later from 0.067 to 0.18, the most of 25 tried that pile up no residue. Over the last 20 of 200 more cycles the mean growth is 0.18 with that haste, and 0.067 without."}}, "optB88-vdW": {"outcomes": {"50 to 100 °C": "no growth of HfN", "125 to 300 °C": "no growth of HfN, with solid C favoured", "325 to 475 °C": "unlimited growth, off the film's composition, with solid C favoured", "500 to 650 °C": "unlimited growth, off the film's composition, with solid HfC favoured"}, "°C": [100, 150, 200, 250, 300, 350, 400], "Hf in a cycle": [0, 0, 0, 0.011, 0.085, 0.74, 3.5], "N in a cycle": [0.0083, 0, 0, 0.015, 0.11, 0.99, 4.7], "Hf from the precursor alone, with no sink for its carbon": [0, 0, 0, 0, 0.08, 0.74, 3.5], "Hf from the precursor alone, if its residues can form solids, and its carbon graphite, with no barrier": [0, 0, 0, 0, 0.08, 0.74, 3.5], "C left in broken ligands by its first dose": [5.1, 6.5, 6.6, 7.8, 15, 16, 15], "at_300_°C_where_the_cycles_give_no_growth": {"left_on_each_nm2": {"NH*": 3.5, "cyclo[C(CH2)CHCHCHCH]*": 2.6, "NH2*": 2.4, "H*": 0.078}, "most_limiting_step": "cyclo[C(CH2)CHCHCHCH]* → cyclo[C(CH2)CHCHCHCH](g), in the dose and purge of Hf(CH3O)(MeCp)2(CH3). Its barrier on the bare face is 3.44 eV. Made ten times faster both ways, it raises the growth a few cycles later from 0.085 to 0.24, the most of 25 tried that pile up no residue. Over the last 20 of 200 more cycles the mean growth is 0.23 with that haste, and 0.085 without."}}, "RPBE": {"outcomes": {"50 to 450 °C": "no growth of HfN", "475 to 650 °C": "no growth of HfN; a dose converts or removes nearly all of the main solid within reach, so the amounts may depend on that assumed depth"}, "°C": [100, 150, 200, 250, 300, 350, 400], "Hf in a cycle": [0, 0, 0, 0, 0, 0, 0], "N in a cycle": [0, 0.018, 0, 0, 0, 0, 0], "Hf from the precursor alone, with no sink for its carbon": [0, 0, 0, 0, 0, 0, 0], "Hf from the precursor alone, if its residues can form solids, and its carbon graphite, with no barrier": [0, 0, 0, 0, 0, 0, 0], "C left in broken ligands by its first dose": [0, 0, 0, 0, 0, 0, 0], "at_400_°C_where_the_cycles_give_no_growth": {"left_on_each_nm2": {"NH*": 0.51}, "most_limiting_step": "Hf(CH3O)(MeCp)2(CH3)* → Hf(CH3O)(MeCp)(CH3)* + (MeCp)*, in the dose and purge of Hf(CH3O)(MeCp)2(CH3). Its barrier on the bare face is 0.24 eV. Made ten times faster both ways, it raises the growth a few cycles later from 3.1e-06 to 2.7e-05, the most of 33 tried that pile up no residue. Over the last 20 of 200 more cycles the mean growth is 2.7e-05 with that haste, and 3.1e-06 without."}}, "rev-vdW-DF2, if every adsorbate crowds every other": {"50 °C": "no growth of HfN", "75 °C": "no growth of HfN, with solid C favoured", "100 to 175 °C": "no growth of HfN", "200 to 225 °C": "no growth of HfN, with solid C favoured", "250 to 275 °C": "no growth of HfN, with solid HfO2 favoured", "300 to 325 °C": "self-limited growth, off the film's composition, with solid HfO2 favoured", "350 °C": "self-limited growth, off the film's composition", "375 to 400 °C": "unlimited growth, off the film's composition, with solid C favoured", "425 °C": "unlimited growth, off the film's composition, with solid C favoured; a dose converts or removes nearly all of the main solid within reach, so the amounts may depend on that assumed depth", "450 to 525 °C": "unlimited growth, off the film's composition, with solid C favoured", "550 °C": "unlimited growth, off the film's composition, with solid HfC favoured", "575 to 650 °C": "unlimited growth, off the film's composition, with solid HfC favoured; the precursor by itself deposits more if its residues can form HfO2"}}, "one_simulated_cycle": {"about": "Cycle 20 of rev-vdW-DF2's simulation at 325 °C, on each nm². Only the largest amounts are given.", "doses": [{"dose": "Hf(CH3O)(MeCp)2(CH3)", "gases_given_off_less_taken_up": {"NH3(g)": 0.63, "H2(g)": 0.59, "cyclo[C(CH2)CHCHCHCH](g)": 0.49, "Hf(CH3O)(MeCp)2(CH3)(g)": -0.25, "CO(g)": 0.25, "C2H4(g)": 0.11, "N2(g)": 0.064}, "left_after_its_purge": {"cyclo[C(CH2)CHCHCHCH]*": 2.6, "NH*": 0.2, "NH2*": 0.083}, "change_in_solids": {"Hf3N4(s)": 0.083}}, {"dose": "H2", "gases_given_off_less_taken_up": {"NH3(g)": 0.34, "H2(g)": -0.33}, "left_after_its_purge": {"cyclo[C(CH2)CHCHCHCH]*": 2.6}, "change_in_solids": {"HfN(s)": 0.18, "Hf3N4(s)": -0.059}}, {"dose": "NH3", "gases_given_off_less_taken_up": {"H2(g)": 6.1, "NH3(g)": -4.7, "N2(g)": 1.6}, "left_after_its_purge": {"cyclo[C(CH2)CHCHCHCH]*": 2.6, "NH*": 0.79, "NH2*": 0.57}, "change_in_solids": {"HfN(s)": -0.18, "Hf3N4(s)": 0.059}}]}, "simulated_window_up_to_400_°C": {"rev-vdW-DF2": "none", "r²SCAN+rVV10": "none", "optB88-vdW": "none", "RPBE": "none", "agreement": "No functional has one.", "rev-vdW-DF2, if every adsorbate crowds every other": "none", "rev-vdW-DF2, if the steps whose tops weren't found have no barrier": "none"}}